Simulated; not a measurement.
{"formula": "Na4TlY3O8", "space_group": "R-3m", "property": "Bader charges", "method": {"name": "r²SCAN, with Bader's analysis of the density", "program": "our DFT code", "known_error": "In our tests on over 100 crystals, our DFT code's and VASP's mean charges of an element differed by 0.01 e in the median, and by about 0.3 e at most, in perchlorates, where our DFT code's match a calculation with all the electrons."}, "notes": ["Sites are numbered by element in the order of the structure's list, and are given only where an element's atoms differ by 0.05 e or more.", "A Bader charge is not an oxidation state: in a salt it's usually smaller, and in an alloy it also counts how the atoms share the space.", "Our own script averages the atoms' charges, and gives any maximum of the density on a bond between two like atoms of a non-metal or metalloid to those atoms.", "The values leave out spin–orbit coupling.", "The remaining notes are on the crystal's structure and ground state.", "The gap in r²SCAN is typically 20 to 30% too narrow, by our tests."], "values": {"mean_charges_e": {"Na": 0.87, "Tl": 1.45, "Y": 2.16, "O": -1.43}, "charges_of_unlike_sites_e": {"O1": -1.5, "O2": -1.4}, "mean_basin_volumes_Å3": {"Na": 8.4, "Tl": 16.5, "Y": 12.4, "O": 16.5}}, "structure": {"cell": {"a": 6.77, "c": 16.578}, "sites": [["Na", "3a", 0, 0, 0], ["Na", "9e", 0.5, 0, 0], ["Tl", "3b", 0, 0, 0.5], ["Y", "9d", 0.5, 0, 0.5], ["O", "6c", 0, 0, 0.2367], ["O", "18h", 0.164, 0.836, 0.093]], "relaxed_in": "r²SCAN", "starting_structure": "a calculated one from the Alexandria database"}, "ground_state": {"method": "r²SCAN", "program": "our DFT code", "energy_above_hull_meV_per_atom": 23, "magnetic_order": "none"}, "run_times": {"this_property": ["Our DFT code, r²SCAN single point with Bader charges (16 atoms, 6×6×6 k-mesh): 18 s on 4 vCPUs (Intel Xeon)."]}}